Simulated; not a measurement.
{"formula": "Ga27As26N", "space_group": "F-43m", "property": "band gap", "method": {"name": "HSE06, without phonons or spin–orbit coupling", "program": "dft", "known_error": "In our tests on 27 semiconductors to which it gave under 1 eV, HSE06 missed the measured gap by 0.2 eV on average."}, "notes": ["Whether the gap is direct is left open, since the calculated cell is nearly 27 copies of a smaller one, whose bands it folds together."], "structure": {"cell": {"a": 16.871}, "sites": [["Ga", "4a", 0, 0, 0], ["Ga", "16e", 0.3213, 0.3213, 0.3213], ["Ga", "16e", 0.6671, 0.6671, 0.6671], ["Ga", "24f", 0.3336, 0, 0], ["Ga", "48h", 0.1663, 0.1663, 0.0005], ["As", "16e", 0.5837, 0.5837, 0.5837], ["As", "16e", 0.9167, 0.9167, 0.9167], ["As", "24g", 0.5829, 0.25, 0.25], ["As", "48h", 0.0863, 0.0863, 0.2503], ["N", "4c", 0.25, 0.25, 0.25]], "relaxed_in": "r²SCAN", "starting_structure": "a calculated one from the Open Quantum Materials Database"}, "values": {"band_gap_eV": 0.57, "gap_type": null, "least_direct_gap_eV": null, "band_gap_with_spin_orbit_eV": null}, "ground_state": {"method": "r²SCAN", "program": "dft", "energy_above_hull_meV_per_atom": 34, "band_gap_eV": 0.17, "magnetic_order": "none"}, "notes_on_the_results": {"notes": ["HSE06 with spin–orbit coupling wasn't run, since it would probably need more memory than a run is given here."]}, "run_times": {"this_property": ["HSE06 single point with band energies, 2 runs (54 atoms, 4 k-points): 46 s (bands at 1 k-point) and 3.0 min (bands at 3 k-points) on 32 vCPUs (Intel Xeon).", "r²SCAN+SOC single point with band energies (54 atoms, 16 k-points, with a search for the band edges over many further k-points): 13 min on 16 vCPUs (Intel Xeon).", "Together these used 5.6 vCPU-hours.", "Of these, the runs added for a study of the band edges with spin–orbit coupling (methods run: r²SCAN+SOC) used 3.5 vCPU-hours.", "A calculation may also rest on runs that weren't added for it."]}}